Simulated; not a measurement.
{"formula": "Ni4TiS4", "space_group": "I-42m", "property": "electric field gradients and quadrupole couplings", "method": {"name": "r²SCAN", "program": "our DFT code", "known_error": "In our tests on 74 crystals, none a known magnet or with a U, 83 quadrupole couplings lay typically 10% from the measured ones, but small ones can be far off, and in four salts with nearly degenerate d orbitals Fe's Mössbauer splittings were mostly 1.6 to 3 times too large."}, "notes": ["The gradients are for atoms at rest. Vzz is the tensor's principal value of largest size. A coupling is the size of eQVzz/h, for the isotope's tabulated quadrupole moment Q (Stone, IAEA, INDC(NDS)-0833, 2021). A site's number counts its element's sites in the structure's order.", "The gradients are those of the magnetic state, whose order, uneven filling of the orbitals or slight distortion can give a site a gradient or an asymmetry that the structure's symmetry forbids. Where it makes a site's atoms differ, the largest is given. An NQR line leaves out the hyperfine field of that order, which would split it."], "caution": "Some of these results are doubtful; see the notes after them.", "values": {"sites": {"Ni1": {"Vzz_1e21_V_per_m2": 2.69, "asymmetry": 0.68, "isotope": "61Ni", "quadrupole_coupling_size_MHz": 10.5, "highest_NQR_line_MHz": 5.66}, "Ni2": {"Vzz_1e21_V_per_m2": -1.48, "asymmetry": 0.7, "isotope": "61Ni", "quadrupole_coupling_size_MHz": 5.8, "highest_NQR_line_MHz": 3.13}, "Ti": {"Vzz_1e21_V_per_m2": 0.5, "asymmetry": 0.0, "Vzz_axis": "along c", "isotope": "49Ti", "quadrupole_coupling_size_MHz": 3.0, "highest_NQR_line_MHz": 0.642}, "S": {"Vzz_1e21_V_per_m2": -4.0, "asymmetry": 0.03, "isotope": "33S", "quadrupole_coupling_size_MHz": 6.72, "highest_NQR_line_MHz": 3.36}}}, "structure": {"cell": {"a": 5.21, "c": 10.286}, "sites": [["Ni", "4c", 0, 0.5, 0], ["Ni", "4e", 0, 0, 0.2549], ["Ti", "2a", 0, 0, 0], ["S", "8i", 0.2454, 0.2454, 0.372]], "relaxed_in": "r²SCAN", "starting_structure": "a calculated one from the Alexandria database"}, "ground_state": {"method": "r²SCAN", "program": "our DFT code", "energy_above_hull_meV_per_atom": 131, "magnetic_order": "antiferromagnetic", "kind_of_order_is_decided_in_this_method": false}, "notes_on_the_results": {"notes": ["The gradient at Ni1 and Ni2 is less sure than the known error says. In our repeats of gradients over 0.3 × 10²¹ V/m² that passed our other checks, our DFT code's and VASP's sizes differed by over a quarter at 17 of 48 sites of Ni and 12 of 44 of Ir, against 4% of all others.", "At Ni1, Ni2 and S, a coarser mesh of k-points may change the gradient by up to a quarter, or by 0.04 × 10²¹ V/m² where it is small.", "The remaining notes are on the crystal's structure and ground state.", "The magnetic order is undecided, since the lowest states are too close to rank with confidence. DFT often gives a metal weak moments that the real one lacks, so this one's may not be real."]}, "run_times": {"this_property": ["Our DFT code, r²SCAN single point with electric field gradients, 2 runs (18 atoms, spin-polarised): 81 s (300 k-points) and 82 s (648 k-points) on 16 vCPUs (Intel Xeon)."]}}